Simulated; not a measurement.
{"formula": "CsNiRuCl6", "space_group": "P312", "property": "altermagnetism and spin splitting", "method": {"name": "r²SCAN+U+rVV10 (U = 2.4 eV on Ni)", "program": "dft", "known_error": "Its classing of a given order agreed with a second analysis for all 137 antiferromagnets in our tests, so it is as sure as the calculated order and structure."}, "notes": ["These values belong to the calculated collinear order, which may well not be the real one, and another order would have others.", "The remaining notes are on the crystal's structure and ground state.", "r²SCAN+U+rVV10 can choose the wrong magnetic order, or give one to a crystal that really has none."], "caution": "The crystal's structure or ground state is in some doubt; see the notes after the results.", "structure": {"cell": {"a": 6.153, "c": 7.85}, "sites": [["Cs", "1a", 0, 0, 0], ["Ni", "1d", "1/3", "2/3", 0.5], ["Ru", "1f", "2/3", "1/3", 0.5], ["Cl", "6l", 0.3657, 0.005, 0.3279]], "relaxed_in": "r²SCAN+U+rVV10 (U = 2.4 eV on Ni)", "starting_structure": "a calculated one from the Alexandria database"}, "values": {"is_altermagnet": false, "largest_spin_moment_within_a_sphere_μB": 1.67}, "ground_state": {"method": "r²SCAN+U+rVV10", "program": "dft", "energy_above_hull_meV_per_atom": 58, "magnetic_order": "antiferromagnetic"}, "notes_on_the_results": {"notes": ["In the calculated order, spins are opposed in 1/3 of the Ni–Ru pairs at 3.55 Å. The real crystal's pattern can be another.", "It isn't an altermagnet, since a translation takes one spin's atoms to the other's, which makes the two spins' bands the same at every k-point. None of the orders that were searched is one.", "The remaining notes are on the crystal's structure and ground state.", "In its magnetic order, a distortion strains the crystal by up to 0.6% and shifts atoms by up to 0.02 Å, which is averaged out in the structure that is given.", "The crystal has moments on Ru, which has no U, and in our tests on such compounds the gap in r²SCAN+U+rVV10 was typically a third of HSE06's.", "The ground state leaves out spin–orbit coupling, which is strong on Ru, and can change or remove the moments, and with them the order and any gap."]}}